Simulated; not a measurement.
{"formula": "Sr2GeS4", "space_group": "P2_1/m", "property": "thermal expansion", "method": {"name": "harmonic phonons by finite displacements in r²SCAN+rVV10", "program": "Our DFT code for the forces and phonopy 4.13 for the interpolation, with our own scripts for the force constants and sums", "known_error": "In our tests of r²SCAN, 11 of 136 crystals with a measured structure had an imaginary mode, and in 7 crystals whose lowest mode was at 20i to 73i cm⁻¹, VASP's lay within 9 cm⁻¹ of it."}, "notes": ["The remaining notes are on the crystal's structure and ground state.", "The gap in r²SCAN+rVV10 is typically 20 to 30% too narrow, by our tests."], "caution": "Some of these results are doubtful; see the notes after them.", "structure": {"cell": {"a": 6.69, "b": 6.666, "c": 8.205, "beta": 108.2}, "sites": [["Sr", "2e", 0.2213, 0.25, 0.0534], ["Sr", "2e", 0.2671, 0.25, 0.5676], ["Ge", "2e", 0.7745, 0.25, 0.2002], ["S", "2e", 0.5814, 0.25, 0.375], ["S", "2e", 0.5991, 0.25, 0.9236], ["S", "4f", 0.0048, 0.0048, 0.7395]], "relaxed_in": "r²SCAN+rVV10", "starting_structure": "a calculated one from the Materials Project"}, "values": {"mean_linear_expansion_at_300_K_1e-6_per_K": null}, "ground_state": {"method": "r²SCAN+rVV10", "program": "our DFT code", "energy_above_hull_meV_per_atom": 0, "magnetic_order": "none"}, "notes_on_the_results": {"notes": ["No expansion was calculated, since the quasi-harmonic approximation needs every phonon to be real.", "There are imaginary modes at 4 of the 8 wavevectors that were calculated. The lowest calculated mode is 43i cm⁻¹ at Γ. It has 66% of its kinetic energy on S and 30% on Sr, and moves the atoms mostly along b. S moves furthest. So the crystal would distort at 0 K, unless zero-point motion prevents it. Heat can make such a structure stable, which harmonic phonons can't show."]}, "run_times": {"this_property": ["Our DFT code, r²SCAN+rVV10 single point (14 atoms, 48 k-points): 19 s on 4 vCPUs (AMD EPYC).", "Our DFT code, r²SCAN+rVV10 single point, 109 runs: from 8 s (14 atoms, 48 k-points) to 36 s (28 atoms, 24 k-points) on 16 vCPUs, summing to 31 min.", "Our DFT code, r²SCAN DFPT permittivity and Born charges with their ground state (14 atoms, 48 k-points, further k-points of its own for the field's response): 23 s on 16 vCPUs (AMD EPYC).", "phonopy, phonon spectrum and thermal properties from given force constants (14 atoms): 7 s on 4 vCPUs (Intel Xeon).", "phonopy, phonon density of states from given force constants (14 atoms): 3 s on 4 vCPUs (Intel Xeon).", "Together these used 8.5 vCPU-hours."]}}